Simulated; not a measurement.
{"formula": "MnAu14In", "space_group": "Amm2", "property": "magnetic ground state among collinear orders", "method": {"name": "r²SCAN", "program": "dft", "known_error": "On metals of V to Ni other than oxides and halides in our tests, it told rightly whether a magnet has a net moment or is an antiferromagnet in 82 of 96, made strong magnets' net moments 14% too large on average, and gave moments to 13 of 22 that have no magnetic order. Its competing phases and elements may have used any of our builds. Put on one zero, their energies agreed within 0.13 meV per atom in nine of ten, but about one magnetic run in fifty ended in another state."}, "notes": ["The moments are spins alone, and a site's is that within a sphere whose radius is about 0.4 of its atom's shortest bond.", "The values with spin–orbit coupling rest on a further run, with no atom moved and the spins started along c. All the others leave it out.", "Plain r²SCAN's moments in the antiferromagnetic metals that we tested were about right where the measured ones are large, but 1 to 2 μB too high where those are about 2 μB or less. Plain r²SCAN also gives moments, small or large, to many metals that have no magnetic order."], "caution": "Some of these results are doubtful; see the notes after them.", "values": {"magnetic_order": "antiferromagnetic", "kind_of_order_is_decided_in_this_method": true, "net_moment_μB_per_formula_unit": 0.0, "site_moments_μB": {"Mn": [4.32, -4.32]}, "with_spin_orbit": {"sizes_of_spin_moments_μB": {"Mn": 4.32}}, "without_it_on_the_same_k_points": {"sizes_of_spin_moments_μB": {"Mn": 4.33}}, "list_of_orders": [{"order": "the ground state's order (spins opposed in all of the Mn–Mn pairs at 5.79 Å and all at 9.41 Å)", "energy_meV_per_magnetic_atom": -61}, {"order": "spins opposed in all of the Mn–Mn pairs at 5.79 Å and none at 9.41 Å", "energy_meV_per_magnetic_atom": -51}, {"order": "spins opposed in half of the Mn–Mn pairs at 5.79 Å and none at 9.41 Å", "energy_meV_per_magnetic_atom": -37}, {"order": "spins opposed in half of the Mn–Mn pairs at 5.79 Å and all at 9.41 Å", "energy_meV_per_magnetic_atom": -22}, {"order": "parallel spins", "energy_meV_per_magnetic_atom": 0}]}, "structure": {"cell": {"a": 9.353, "b": 6.259, "c": 9.675}, "sites": [["Mn", "2a", 0, 0, 0], ["Au", "2b", 0.5, 0, 0.1429], ["Au", "2b", 0.5, 0, 0.6389], ["Au", "4c", 0.2463, 0, 0.8206], ["Au", "4c", 0.2527, 0, 0.3256], ["Au", "4d", 0, 0.2448, 0.2529], ["Au", "4e", 0.5, 0.2458, 0.8918], ["Au", "8f", 0.2454, 0.2415, 0.0712], ["In", "2a", 0, 0, 0.507]], "relaxed_in": "r²SCAN", "starting_structure": "a calculated one from the Alexandria database"}, "ground_state": {"method": "r²SCAN", "program": "dft", "energy_above_hull_meV_per_atom": 35}, "notes_on_the_results": {"notes": ["By their coarse meshes of k-points, the list's energies can be several meV off.", "Started from a learned potential's guess instead, DFT relaxes the crystal into another form, with space group P4/mmm and 17.62 Å³ per atom, which is 24 meV per atom lower, and which the energy above the hull doesn't count. That form is antiferromagnetic, with moments of up to 4.39 μB within atomic spheres.", "Spins are opposed in all of the Mn–Mn pairs at 5.76 Å and in none at 6.26 Å. The spins form alternating (102) layers, 4.3 Å apart.", "This is the lowest state found from six collinear starts. The list's distances and energies, per Mn, are from rougher runs with fewer k-points, on the structure relaxed from parallel spins. With the two compared states relaxed and with the full k-points, this state lies 39 meV per Mn below parallel spins. The list leaves out further states, from −2.0 up."]}}